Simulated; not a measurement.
{"formula": "NaF", "space_group": "Fm-3m", "property": "the optical frequencies, with the atoms that move in each", "method": {"name": "lattice dynamics at Γ, starting from the crystal as relaxed in HSE06", "program": "our DFT code", "run_in": "HSE06", "as_run": ["Our DFT code calculated the vibrations at Γ by perturbation theory in HSE06, for the relaxed crystal."], "in_general": "The harmonic frequencies at the zone centre of the primitive cell are calculated in the ground state's own method and magnetic order, for a metal or an insulator. They leave out the longitudinal shift, anharmonicity and the rest of the zone, so they can't show that a crystal is stable. Against 15 or more crystals' measurements, r²SCAN's and HSE06's highest frequency was typically 2 or 3% off, more if soft. Our DFT code gives the force constants, or VASP the forces on displaced atoms, from which our own scripts take them. The scripts impose the crystal's symmetry and the acoustic sum rule, and find the modes."}, "notes": ["Our DFT code calculated the vibrations at Γ by perturbation theory in HSE06, for the relaxed crystal."], "structure": {"cell": {"a": 4.637}, "sites": [["Na", "4a", 0, 0, 0], ["F", "4b", 0.5, 0.5, 0.5]], "relaxed_in": "HSE06", "starting_structure": "a measured one from the Crystallography Open Database"}, "values": {"lowest_optical_vibration_at_Γ_in_cm⁻¹": 238, "highest_vibration_at_Γ_without_the_longitudinal_shift_in_cm⁻¹": 238}, "notes_on_the_results": {"notes": ["Optical vibrations at Γ in cm⁻¹: 238 (×3). Its kinetic energy is 55% F and 45% Na. In a polar crystal these are the transverse frequencies.", "Each element's frequency in cm⁻¹, if one of its atoms moved in every primitive cell, all in step, with the other atoms held, as a root mean square over sites and directions: Na 160 and F 176. That leaves out the forces between an atom and its own copies, the nearest 3.3 Å away, so an atom that moved alone could be far faster. The root mean square of all the frequencies at Γ, with the three acoustic ones as zero, is 169 cm⁻¹."]}, "run_times": {"this_calculation": ["Our DFT code, HSE06 DFPT Γ-point phonons with their ground state (2 atoms, 7×7×7 k-mesh): 9 s on 16 vCPUs (Intel Xeon)."]}}